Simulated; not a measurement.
{"formula": "Ca10Pt7Si3", "space_group": "P6_3/mcm", "property": "relaxed structure and formation energy", "method": {"name": "r²SCAN", "program": "our DFT code", "known_error": "On alloys and other crystals with few anions or none in our tests, it missed measured formation enthalpies by 0.05 eV per atom and volumes by 1.5% on average. Its competing phases and elements may have used any of our builds. Put on one zero, their energies agreed within 0.13 meV per atom in nine of ten, but about one magnetic run in fifty ended in another state."}, "notes": ["A learned potential took the relaxation's first steps, and DFT finished it. No distortion of lower symmetry was looked for, except any that an order of spins or orbitals brings, so the crystal may be unstable against one.", "The values with spin–orbit coupling rest on a further run, with no atom moved. All the others leave it out. In our tests on six compounds, our DFT code and VASP differed by 0.01 eV per atom on average in the coupling's effect on the formation energy.", "The hull is built from a list of measured and predicted phases of these elements, in the same method. Most of those were relaxed by a learned potential and then loosely by DFT, which in a few left the potential's cell as it was.", "In our tests the cohesive energies of 22 transition metals missed by 0.4 eV per atom on average, and a compound carries its elements' errors in proportion.", "The states at the Fermi level are averaged over about 0.1 eV.", "A label such as Ca1 counts that element's sites, in the structure's order.", "The formation energy is relative to fcc Ca, fcc Pt and diamond Si.", "Our list of phases has no other structure of this formula, so none was compared."], "values": {"formation_energy_eV_per_atom": -0.996, "energy_above_hull_meV_per_atom": 0, "cohesive_energy_eV_per_atom": 4.73, "band_gap_eV": 0.0, "states_at_fermi_level_per_eV_per_atom": 0.19, "unenhanced_sommerfeld_coefficient_mJ_per_K2_per_mol_of_atoms": 0.45, "density_g_per_cm3": 6.69, "volume_Å3_per_atom": 22.98, "magnetic_order": "none", "formation_energy_with_spin_orbit_eV_per_atom": -0.969, "band_gap_with_spin_orbit_eV": 0.0, "states_at_fermi_level_with_spin_orbit_per_eV_per_atom": 0.23, "dimensions_of_bonding": 3, "is_polar": false, "nearest_neighbours_Å": {"Pt–Si": 2.37, "Ca–Pt": 2.92, "Ca–Si": 3.11}, "neighbours": {"Ca1": "3 Si at 3.15 Å, 6 Pt at 3.39 Å and 8 Ca (2 at 3.46 and 6 at 3.84 Å)", "Ca2": "6 Pt at 2.98 Å and 8 Ca (2 at 3.46 and 6 at 3.61 Å)", "Ca3": "5 Pt at 2.92 to 3.13 Å, 2 Si at 3.11 Å and 9 Ca at 3.61 to 3.96 Å", "Pt1": "3 Si at 2.50 Å and 6 Ca at 3.01 Å", "Pt2": "1 Si at 2.37 Å, 8 Ca at 2.92 to 3.39 Å and 1 Pt at 3.15 Å", "Si": "3 Pt (2 at 2.37 and 1 at 2.50 Å) and 6 Ca (4 at 3.11 and 2 at 3.15 Å)"}, "lowest_mixture_of_other_formulas": [{"formula": "Ca3Pt3Si2", "space_group": "Pnma", "share_of_atoms": 0.5, "formation_energy_eV_per_atom": -1.094, "structure_is_from": "Alexandria"}, {"formula": "Ca7Pt3", "space_group": "Pnma", "share_of_atoms": 0.375, "formation_energy_eV_per_atom": -0.769, "structure_is_by_analogy": true}, {"formula": "Ca2Pt2Si", "space_group": "Fdd2", "share_of_atoms": 0.125, "formation_energy_eV_per_atom": -1.088, "structure_is_by_analogy": true}], "energy_above_that_mixture_meV_per_atom": -25}, "measured": ["Measured at an unlisted temperature: a = 8.773 Å and c = 13.826 Å (Doverbratt et al., Inorganic Chemistry, 2012; COD 4330960). The relaxed volume is 0.2% smaller. In the measured cell, the relaxed fractional coordinates put every atom within 0.02 Å of its measured place.", "Measured: volume 23.04 Å³/atom (293 K, diffraction)."], "structure": {"cell": {"a": 8.754, "c": 13.852}, "sites": [["Ca", "4c", "1/3", "2/3", 0.25], ["Ca", "4d", "1/3", "2/3", 0], ["Ca", "12k", 0.2592, 0, 0.1071], ["Pt", "2a", 0, 0, 0.25], ["Pt", "12k", 0.4078, 0, 0.5977], ["Si", "6g", 0.7145, 0, 0.25]], "relaxed_in": "r²SCAN", "before_relaxation": {"source": "a measured one from the Crystallography Open Database", "space_group": "P6_3/mcm", "cell": {"a": 8.773, "c": 13.826}, "sites": [["Ca", "4c", "1/3", "2/3", 0.25], ["Ca", "4d", "1/3", "2/3", 0], ["Ca", "12k", 0.2578, 0, 0.1062], ["Pt", "2a", 0, 0, 0.25], ["Pt", "12k", 0.408, 0, 0.5974], ["Si", "6g", 0.7148, 0, 0.25]]}}, "notes_on_the_results": {"notes": ["The relaxed crystal is itself among the listed phases, one from the Materials Project, and the Materials Project or the COD lists a sample in its space group.", "No lower state came from starting with parallel spins."]}, "run_times": {"relaxation_and_ground_state": ["The learned potential PET-MAD, first guess at the structure, which DFT may not use (40 atoms): 17 s on 4 vCPUs (AMD EPYC).", "Our DFT code, r²SCAN single point, 5 runs (40 atoms): from 12 s (48 k-points, light settings) to 32 s (144 k-points) on 16 vCPUs (AMD EPYC), summing to 1.9 min.", "Our DFT code, r²SCAN relaxation (40 atoms, 75 k-points, 5 steps): 25 s on 16 vCPUs (AMD EPYC).", "Our DFT code, r²SCAN single point with band energies (40 atoms, 75 k-points, bands at 48 k-points): 49 s on 16 vCPUs (AMD EPYC).", "Our DFT code, r²SCAN single point with density of states (40 atoms, 48 k-points, 384-point k-mesh for the density of states): 38 s on 16 vCPUs (AMD EPYC).", "Our DFT code, r²SCAN+SOC single point with density of states (40 atoms, 48 k-points, 384-point k-mesh for the density of states): 2.4 min on 16 vCPUs (AMD EPYC).", "Together these used 1.7 vCPU-hours."]}}